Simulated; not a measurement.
{"material": "amorphous Zr₂Al₂O₇", "defect": "electrons trapped by the film itself, singly and as a closed-shell pair", "method": "These results are calculated by density functional theory, in the hybrid HSE06 unless a key names another functional. The film is modelled by 6 periodic cells, with no surface, which were chosen from 8 for a low energy and a wide gap. First the learned potential PET-MAD-S 1.6 quenched them from the melt at about 60 K/ps, with springs to keep hot anions from pairing. r²SCAN then aged each by keeping whichever of over 100 local disturbances lowered it, and r²SCAN+rVV10 relaxed it to zero stress. Plain r²SCAN then relaxed its atoms once more. Each site is one cell, with the deepest trap that was found in it at each charge. A pair can lie elsewhere than a single carrier, or switch several bonds, so U needn't be one trap's. Our plane-wave PAW DFT code relaxed each charge at fixed volume and spin, first in r²SCAN (500 eV) from distorted starts and from the neighbouring charges' structures, and then in HSE06 (450 eV) from the best of those, at Γ. Spin–orbit coupling and zero-point motion are left out. Charged cells have Kumagai and Oba's correction, and vertical levels that of Gake et al., both in our own code, with the film's dielectric constants from perturbation theory in r²SCAN, at Γ in one to three of its cells.", "known_error": "In our tests, mostly on vacancies, H and main-group guests in oxides and nitrides, a site's thermodynamic level in HSE06 moved by 0.05 eV in VASP at the same structures (root mean square), by 0.2 in a cell four times as large, and by 0.2 with 60% more starts, which moved a mean of six sites by 0.1. Most hardly moved, and a few by 1 eV or more. Those starts moved HSE06's vertical levels by 0.4 eV, and formation energies in both HSE06 and r²SCAN by 0.2, apart from two sites in Si₃N₄. Where we compared them, HSE06's gaps of such cells lay from about 1.5 eV under measured ones (SiO₂ and AlN) to about 1 over (Nb₂O₅), so whether a level near an edge is in a real film's gap isn't settled.", "check_against_measurements": "In HSE06, eleven vertical levels in amorphous oxides were 0.9 eV from measured absorption, photoemission and detrapping energies (root mean square), which misses our bar of 0.6, though an absorption also has the attraction that these leave out. The error in a change was 1.2 eV, against 2.1 for predicting none. HSE06's thermodynamic levels in two silicate glasses failed against redox potentials in melts: under 80% of pairs were in order, and changes were worse than predicting none. A melt compensates each charge and these cells don't, and the errors follow the defect's charge, by about 1 eV for each unit.", "definitions": "A level is the Fermi level at which two relaxed charges are equal in energy, whatever barrier lies between them. A vertical level keeps the atoms of its first charge, and has no attraction between electron and hole. Each method's edges are its own highest filled and lowest empty levels of the same cell with nothing added. They can be tail states, and they and the film's own traps can lie on the miscoordinated atoms that a fast quench leaves. U is the level at which a charge gains an electron less that at which it loses one. A carrier counts as spread if under about half of it lies in a sphere of 15 atoms' volume. So small a cell can't hold a shallow, hydrogen-like state. A state with no unpaired electron is spin-restricted. Each method has its own state of each charge, which is the lowest that it found, except that one with a spread carrier has to be 0.7 eV lower to count. Charges that weren't tried can be lower, as the film itself can trap further carriers. A bond is any contact within 0.45 Å of the covalent radii's sum that no third atom bridges at over 80°. An atom's spin or share is that in its Voronoi cell.", "charges_tried": ["0", "−1", "−2"], "site": "3 of 6", "the_host_cells_atoms_by_number_of_bonds_in_r2scan": {"Al": {"4": 6, "5": 11, "6": 3}, "O": {"2": 1, "3": 41, "4": 27, "5": 1}, "Zr": {"6": 5, "7": 9, "8": 6}}, "structure_before_relaxing_made_from_the_r2scan_host": {"lattice_angstrom": [[10.714, -0.112, -0.117], [-0.111, 10.955, 0.181], [-0.117, 0.184, 10.579]], "positions_angstrom": {"Al1": [8.22, 5.97, 4.53], "Al2": [-0.12, 9.54, 8.45], "Al3": [1.67, 11.92, 8.99], "Al4": [3.03, 5.37, 9.95], "Al5": [2.36, 6.04, 5.57], "Al6": [3.88, 1.42, 3.73], "Al7": [2.24, 8.37, 7.06], "Al8": [3.09, 9.42, 4.25], "Al9": [5.32, 5.04, 1.35], "Al10": [0.44, 10.5, 5.94], "Al11": [8.19, 6.18, 1.5], "Al12": [6.21, 10.92, 4.42], "Al13": [10.07, 7.25, 6.2], "Al14": [9.05, 4.87, 7.51], "Al15": [2.43, 8.72, 9.98], "Al16": [0.48, 9.7, 2.77], "Al17": [6.4, 0.67, 9.99], "Al18": [9.58, 0.92, 4.0], "Al19": [8.04, 8.99, 10.18], "Al20": [10.27, 1.46, 7.39], "O21": [3.46, 7.43, 6.14], "O22": [1.35, 4.75, 6.34], "O23": [5.18, 2.95, 7.46], "O24": [4.55, 4.38, 10.53], "O25": [7.58, 3.0, 1.59], "O26": [10.49, 10.19, 4.18], "O27": [0.03, 1.33, 9.42], "O28": [7.52, 8.66, 8.51], "O29": [3.18, 10.85, 3.2], "O30": [9.52, 5.05, 0.88], "O31": [9.71, 9.64, 9.77], "O32": [1.08, 7.31, 6.11], "O33": [3.54, 7.08, 9.63], "O34": [7.69, 10.77, 10.78], "O35": [8.66, 0.64, 7.5], "O36": [5.28, 4.23, 2.88], "O37": [8.04, 10.95, 4.48], "O38": [4.25, 8.09, 3.63], "O39": [9.62, 4.55, 9.16], "O40": [3.62, 9.01, 1.01], "O41": [9.45, 2.41, 0.06], "O42": [1.24, 5.3, 9.75], "O43": [9.86, 9.13, 6.68], "O44": [9.32, 5.28, 5.77], "O45": [4.66, 10.03, 5.07], "O46": [3.22, 2.28, 2.34], "O47": [9.79, 1.19, 2.27], "O48": [10.56, 1.17, 5.52], "O49": [6.85, 3.41, 5.56], "O50": [5.54, 9.14, 7.09], "O51": [0.85, 3.25, 1.36], "O52": [8.86, 7.26, 0.18], "O53": [2.43, 5.87, 3.78], "O54": [8.99, 2.66, 4.07], "O55": [9.31, 3.02, 7.04], "O56": [4.94, 0.8, 0.14], "O57": [1.74, 8.62, 3.27], "O58": [7.41, 7.53, 2.46], "O59": [2.77, 5.2, 1.28], "O60": [2.07, 10.51, 10.01], "O61": [8.18, 5.06, 3.06], "O62": [6.55, 6.13, 5.12], "O63": [6.73, 2.38, 9.48], "O64": [6.9, 5.35, 0.56], "O65": [1.14, 8.31, 8.6], "O66": [1.11, 2.54, 7.71], "O67": [3.78, 1.5, 5.49], "O68": [9.22, 7.45, 4.58], "O69": [6.28, -2.27, 10.36], "O70": [6.42, 0.61, 5.99], "O71": [7.17, 8.8, 5.33], "O72": [0.19, 4.42, 3.54], "O73": [3.35, 1.3, 7.99], "O74": [9.58, 9.36, 1.94], "O75": [1.88, 2.93, 4.71], "O76": [3.47, 9.21, 8.28], "O77": [1.38, 7.54, 0.54], "O78": [9.65, 6.64, 7.86], "O79": [4.77, 6.65, 1.66], "O80": [1.06, -0.05, 1.41], "O81": [2.39, 2.13, 10.19], "O82": [5.61, 6.62, 7.51], "O83": [6.43, 9.87, 2.97], "O84": [0.66, 10.96, 7.73], "O85": [7.36, 4.45, 8.02], "O86": [3.86, 4.81, 5.86], "O87": [3.2, 4.16, 8.53], "O88": [5.94, 11.2, 8.5], "O89": [2.13, 9.81, 5.86], "O90": [5.67, 1.46, 3.52], "Zr91": [3.04, 0.32, 0.98], "Zr92": [10.71, 3.5, 5.26], "Zr93": [9.77, 0.45, 11.0], "Zr94": [5.72, 4.83, 6.61], "Zr95": [4.5, 0.0, 6.83], "Zr96": [7.2, 2.18, 7.24], "Zr97": [2.76, 7.1, 2.16], "Zr98": [7.54, 9.91, 7.02], "Zr99": [5.23, 8.06, 8.8], "Zr100": [9.63, 3.32, 2.13], "Zr101": [2.14, 3.94, 2.8], "Zr102": [8.36, 9.04, 3.54], "Zr103": [10.45, 6.58, 9.86], "Zr104": [5.53, 8.5, 1.83], "Zr105": [5.37, 7.84, 5.46], "Zr106": [7.83, 4.01, 10.19], "Zr107": [4.36, 2.7, 9.4], "Zr108": [0.49, 3.38, 9.95], "Zr109": [6.79, 3.18, 3.46], "Zr110": [2.87, 3.12, 6.61]}}, "gap_in_hse06_ev": 5.06, "gap_in_r2scan_ev": 3.94, "levels": [{"charges": "0/−1", "above_valence_edge_in_hse06_ev": 4.66, "below_conduction_edge_in_hse06_ev": 0.4, "above_valence_edge_in_r2scan_ev": 3.85}, {"charges": "−1/−2", "above_valence_edge_in_hse06_ev": 5.16, "below_conduction_edge_in_hse06_ev": -0.09, "above_valence_edge_in_r2scan_ev": 4.32, "notes_on_hse06": ["Here it lies above the conduction edge, so charge −2 is at best metastable."]}, {"charges": "0/−2", "above_valence_edge_in_hse06_ev": 4.91, "below_conduction_edge_in_hse06_ev": 0.15, "above_valence_edge_in_r2scan_ev": 4.09}], "vertical_levels": [{"from_charge": "−1", "to_charge": "0", "above_valence_edge_in_hse06_ev": 3.58, "below_conduction_edge_in_hse06_ev": 1.48}, {"from_charge": "−2", "to_charge": "−1", "above_valence_edge_in_hse06_ev": 4.41, "below_conduction_edge_in_hse06_ev": 0.65}], "u_by_charge_in_hse06_ev": {"−1": 0.49}, "states_in_hse06": [{"charge": "0", "unpaired_electrons": 0, "lowest_of_the_charges_tried_at_fermi_levels": "below 4.66 eV", "unpaired_electrons_tried_in_either_method": [0], "starts": {"HSE06": 1, "r²SCAN": 1}, "largest_force_ev_per_angstrom": 0.025}, {"charge": "−1", "unpaired_electrons": 1, "carriers": "bound", "lowest_of_the_charges_tried_at_fermi_levels": "above 4.66 eV", "correction_included_in_hse06_ev": 0.11, "atoms_with_most_spin": [{"atom": "Zr105", "spin": 0.34, "bonds": "O at 2.08, O at 2.10, O at 2.10, O at 2.13, O at 2.26, O at 2.33, O at 2.47 Å"}, {"atom": "Zr94", "spin": 0.3, "bonds": "O at 2.03, O at 2.04, O at 2.10, O at 2.14, O at 2.21, O at 2.28 Å"}], "other_minima": [{"uncorrected_energy_over_this_in_hse06_ev": 0.48, "unpaired_electrons": 1}], "unpaired_electrons_tried_in_either_method": [1], "starts": {"HSE06": 6, "r²SCAN": 10}, "largest_force_ev_per_angstrom": 0.007}, {"charge": "−2", "unpaired_electrons": 0, "carriers": "bound", "correction_included_in_hse06_ev": 0.42, "trapped_pairs": [{"what": "a pair of electrons", "mainly_on": [{"atom": "Zr94", "share": 0.27, "bonds": "O at 2.06, O at 2.07, O at 2.10, O at 2.17, O at 2.27, O at 2.31 Å"}, {"atom": "Zr105", "share": 0.26, "bonds": "O at 2.08, O at 2.08, O at 2.10, O at 2.19, O at 2.24, O at 2.41, O at 2.66 Å"}]}], "unpaired_electrons_tried_in_either_method": [0], "starts": {"HSE06": 1, "r²SCAN": 13}, "largest_force_ev_per_angstrom": 0.042, "relaxed_positions_of_atoms_that_moved_over_0.15_angstrom": {"O62": [6.77, 6.16, 5.14], "Zr94": [5.75, 4.91, 6.49], "Zr105": [5.41, 7.65, 5.67]}}]}